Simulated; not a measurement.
{"formula": "Ta3B1.5Ga0.5", "space_group": "P4/mbm", "property": "random alloy", "of": {"alloy": "Ta3(B1-xGax)2", "x": 0.25}, "method": {"name": "r²SCAN on a special quasirandom cell of 60 atoms, at 0 K and without the entropy of mixing", "program": "The DFT code, and icet 4.0 for the arrangement", "known_error": "We have no test on such alloys, and in our tests on eight alloys of two metals, the mixing energy missed the measured or fitted one by 17 meV per atom on average, and by 48 in Cu–Au."}, "notes": ["Neither end member was found to have moments, and the cell was calculated without spin."], "structure": {"cell": {"a": 6.371, "c": 3.337}, "sites": [["Ta", "2a", 0, 0, 0], ["Ta", "4h", 0.1777, 0.6777, 0.5], [{"B": 0.75, "Ga": 0.25}, "4g", 0.3858, 0.8858, 0]], "relaxed_in": "r²SCAN", "starting_structure": "one between the relaxed Ta3B2 and Ta3Ga2, both begun in the structure of Ta3B2, which is a calculated one from the Materials Project"}, "values": {"mixing_energy_meV_per_atom": 79.6, "interaction_parameter_eV_per_shared_site": 1.062, "formation_energy_eV_per_atom": -0.568, "density_g_per_cm3": 14.56, "volume_Å3_per_atom": 13.54, "volume_above_vegards_law_percent": 0.6, "mean_nearest_neighbour_distances_Å": {"B–B": 1.97, "B–Ga": 2.16, "Ga–Ga": 2.29}}, "ground_state": {"method": "r²SCAN", "program": "dft", "energy_above_hull_meV_per_atom": 80}, "notes_on_the_results": {"notes": ["The mixing energy takes the end members on the cell's own k-points, and would be 79.8 meV per atom with them on their usual meshes. In our tests on small cells of metals, the k-points left errors of up to 4 meV per atom in the mixing energy.", "The distances are means over each shared site's nearest atom.", "The structure is the supercell's average, in Ta3B2's symmetry, and the atoms lie up to 0.21 Å from its sites. A learned potential took the relaxation's first steps, and DFT finished it.", "The formation energy is relative to bcc Ta, α-rhombohedral B and α-Ga."]}, "run_times": {"this_property": ["r²SCAN single point, 5 runs (10 atoms): from 6 s (72 k-points, spin-polarised) to 11 s (640 k-points) on 4 vCPUs (AMD EPYC), summing to 40 s.", "r²SCAN single point (10 atoms, 840 k-points): 22 s on 16 vCPUs (AMD EPYC).", "r²SCAN relaxation (10 atoms, 300 k-points, 5 steps): 9 s on 4 vCPUs (AMD EPYC).", "r²SCAN relaxation (10 atoms, 640 k-points, 6 steps): 8 s on 16 vCPUs (AMD EPYC).", "r²SCAN single point with band energies (10 atoms, 350 k-points, bands at 183 k-points): 6 s on 16 vCPUs (AMD EPYC).", "r²SCAN single point with density of states (10 atoms, 225 k-points, 1,800-point k-mesh for the density of states): 8 s on 4 vCPUs (AMD EPYC).", "r²SCAN+SOC single point with density of states (10 atoms, 225 k-points, 1,800-point k-mesh for the density of states): 15 s on 16 vCPUs (AMD EPYC).", "The learned potential PET-MAD, first guess at the structure, which DFT may not use (10 atoms): 7 s on 4 vCPUs (AMD EPYC).", "r²SCAN single point, 6 runs (10 atoms): from 9 s (72 k-points, spin-polarised) to 14 s (500 k-points) on 4 vCPUs (Intel Xeon), summing to 62 s.", "r²SCAN single point, 2 runs: 34 s (10 atoms, 840 k-points) and 2.7 min (60 atoms, 140 k-points) on 16 vCPUs (Intel Xeon).", "r²SCAN relaxation, 2 runs (10 atoms, 5 steps): 10 s (80 k-points) and 14 s (224 k-points) on 4 vCPUs (Intel Xeon).", "r²SCAN relaxation (60 atoms, 48 k-points, 5 steps): 1.7 min on 16 vCPUs (Intel Xeon).", "r²SCAN single point with band energies (10 atoms, 252 k-points, bands at 148 k-points): 9 s on 16 vCPUs (Intel Xeon).", "The learned potential PET-MAD, relaxations of the shaken end members, with the choice of their supercell (60 atoms): 22 s on 4 vCPUs (AMD EPYC).", "icet and the learned potential PET-MAD, search for a special quasirandom structure, and its relaxation to start DFT from (60 atoms): 21 s on 4 vCPUs (AMD EPYC).", "Together these used 1.8 vCPU-hours.", "Of these, the runs added for a random alloy's supercell (methods run: r²SCAN, a learned potential) used 1.7 vCPU-hours.", "A calculation may also rest on runs that weren't added for it.", "Its runs, timed or not, include those on its pure end members."]}}